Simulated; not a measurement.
{"series": "on hydroxylated monoclinic HfO₂(-111), with 2.3 terminal OH and 2.3 bridging OH per nm²: SiH₂L₂ binds at O–H and loses L as HL", "what_changes": "the ligand L", "about": "These values are gathered from the members' own records, and the series may have further members that aren't given here. A pair of members is compared in the methods that have both. The methods disagree on it if two put it in opposite orders, each by more than any stated margin, and it's otherwise too close to tell if one is within that margin. Signs are counted likewise. A percentage is null where the mean size is within the margin. Agreement between methods doesn't show that they're right.", "quantities": [{"quantity": "the barrier from the lowest earlier minimum on the surface to the saddle, in eV", "methods_and_checks": ["Plane-wave PAW DFT on slabs in VASP 6.6.1, with no zero-point terms. A learned potential proposed the structures, r²SCAN+rVV10 converged them, and any other method is a single point on those. This sort of step missed our check against measurements. Against 4 measured apparent activation energies, of silanes with silica's OH and of water with Al–CH₃, with zero-point terms added, r²SCAN+rVV10 was off by 0.27 eV on average (31% of their mean size), and too low in 2. On the same structures the error was 0.26 eV (30%) in HSE06-D3(BJ), 0.28 eV (33%) in rev-vdW-DF2, 0.48 eV (56%) in RPBE. Of 5 differences over 0.3 eV between those cases, r²SCAN+rVV10 had the right sign in 3, and was off by 0.45 eV (55%) on average. One reference was measured in supercritical CO₂, and one is our slope through two measured rates. No barrier of a metal precursor, or on a nitride, was checked. As a rough test of energies, one molecule's ligand exchanges in r²SCAN+rVV10 released this share of a whole cycle's measured heat, which includes the film's condensation: 72% for Al₂O₃. These checks, and any counts of repeated searches, are from calculations in our DFT code, another code. On our DFT code's structures for 81 cases, VASP's barriers and energies differed from that code's by a mean 0.016 eV in r²SCAN+rVV10 (1.4% of their mean size), by 0.009 eV or less in HSE06-D3(BJ) and RPBE (under 1%), and by 0.031 eV in rev-vdW-DF2 (3%). In the 38 quickest of 64 cases that were repeated whole, r²SCAN+rVV10's values differed by a median 0.013 eV (1%). But three of those searches ended with another path or site, and had values up to fourfold, or 1.5 eV, apart. RPBE has no dispersion term, so can put a state that dispersion binds, as it does a large adsorbed molecule, far too high. The methods' agreement is therefore also counted without it."], "members": [{"member": "NHtBu", "note": "Its own record lists a doubt. Its largest rise ends at a product far above its lowest. Its saddle is very loose, or another motion's.", "r²SCAN+rVV10": 0.36, "HSE06-D3(BJ)": 0.33, "rev-vdW-DF2": 0.37, "RPBE": 0.94}, {"member": "SiH₃", "r²SCAN+rVV10": 0.91, "HSE06-D3(BJ)": 0.87, "rev-vdW-DF2": 0.9, "RPBE": 0.97}], "agreement": {"margin": 0.03, "all methods but RPBE": {"on_each_member's_sign": {"agree": 2, "disagree": 0}, "on_each_pair's_order": {"agree": 1, "disagree": 0}}, "all methods": {"on_each_member's_sign": {"agree": 2, "disagree": 0}, "on_each_pair's_order": {"agree": 0, "disagree": 0, "too_close_to_tell": 1}}, "HSE06-D3(BJ) against r²SCAN+rVV10": {"on_each_member's_sign": {"agree": 2, "disagree": 0}, "on_each_pair's_order": {"agree": 1, "disagree": 0}, "mean_difference": -0.035, "mean_absolute_difference_as_percent_of_the_mean_size": 5.5, "mean_absolute_difference_in_changes_between_members_as_percent_of_their_mean_size": 1.8}, "rev-vdW-DF2 against r²SCAN+rVV10": {"on_each_member's_sign": {"agree": 2, "disagree": 0}, "on_each_pair's_order": {"agree": 1, "disagree": 0}, "mean_difference": 0.0, "mean_absolute_difference_as_percent_of_the_mean_size": 1.6, "mean_absolute_difference_in_changes_between_members_as_percent_of_their_mean_size": 3.6}, "RPBE against r²SCAN+rVV10": {"on_each_member's_sign": {"agree": 2, "disagree": 0}, "on_each_pair's_order": {"agree": 0, "disagree": 0, "too_close_to_tell": 1}, "mean_difference": 0.32, "mean_absolute_difference_as_percent_of_the_mean_size": 50.4, "mean_absolute_difference_in_changes_between_members_as_percent_of_their_mean_size": 94.5}}}, {"quantity": "the largest rise on the whole way from the reactants to the products, any desorption included, in eV", "methods_and_checks": ["Plane-wave PAW DFT on slabs in VASP 6.6.1, with no zero-point terms. A learned potential proposed the structures, r²SCAN+rVV10 converged them, and any other method is a single point on those. This sort of step missed our check against measurements. Against 4 measured apparent activation energies, of silanes with silica's OH and of water with Al–CH₃, with zero-point terms added, r²SCAN+rVV10 was off by 0.27 eV on average (31% of their mean size), and too low in 2. On the same structures the error was 0.26 eV (30%) in HSE06-D3(BJ), 0.28 eV (33%) in rev-vdW-DF2, 0.48 eV (56%) in RPBE. Of 5 differences over 0.3 eV between those cases, r²SCAN+rVV10 had the right sign in 3, and was off by 0.45 eV (55%) on average. One reference was measured in supercritical CO₂, and one is our slope through two measured rates. No barrier of a metal precursor, or on a nitride, was checked. As a rough test of energies, one molecule's ligand exchanges in r²SCAN+rVV10 released this share of a whole cycle's measured heat, which includes the film's condensation: 72% for Al₂O₃. These checks, and any counts of repeated searches, are from calculations in our DFT code, another code. On our DFT code's structures for 81 cases, VASP's barriers and energies differed from that code's by a mean 0.016 eV in r²SCAN+rVV10 (1.4% of their mean size), by 0.009 eV or less in HSE06-D3(BJ) and RPBE (under 1%), and by 0.031 eV in rev-vdW-DF2 (3%). In the 38 quickest of 64 cases that were repeated whole, r²SCAN+rVV10's values differed by a median 0.013 eV (1%). But three of those searches ended with another path or site, and had values up to fourfold, or 1.5 eV, apart. RPBE has no dispersion term, so can put a state that dispersion binds, as it does a large adsorbed molecule, far too high. The methods' agreement is therefore also counted without it."], "members": [{"member": "NHtBu", "note": "Its own record lists a doubt. Its largest rise ends at a product far above its lowest. ", "r²SCAN+rVV10": 0.92, "HSE06-D3(BJ)": 0.94, "rev-vdW-DF2": 0.82, "RPBE": 1.27}, {"member": "SiH₃", "r²SCAN+rVV10": 0.91, "HSE06-D3(BJ)": 0.87, "rev-vdW-DF2": 0.9, "RPBE": 1.27}], "agreement": {"margin": 0.03, "all methods but RPBE": {"on_each_member's_sign": {"agree": 2, "disagree": 0}, "on_each_pair's_order": {"agree": 0, "disagree": 1}}, "all methods": {"on_each_member's_sign": {"agree": 2, "disagree": 0}, "on_each_pair's_order": {"agree": 0, "disagree": 1}}, "HSE06-D3(BJ) against r²SCAN+rVV10": {"on_each_member's_sign": {"agree": 2, "disagree": 0}, "on_each_pair's_order": {"agree": 0, "disagree": 0, "too_close_to_tell": 1}, "mean_difference": -0.01, "mean_absolute_difference_as_percent_of_the_mean_size": 3.3, "mean_absolute_difference_in_changes_between_members_as_percent_of_their_mean_size": null}, "rev-vdW-DF2 against r²SCAN+rVV10": {"on_each_member's_sign": {"agree": 2, "disagree": 0}, "on_each_pair's_order": {"agree": 0, "disagree": 0, "too_close_to_tell": 1}, "mean_difference": -0.055, "mean_absolute_difference_as_percent_of_the_mean_size": 6.0, "mean_absolute_difference_in_changes_between_members_as_percent_of_their_mean_size": null}, "RPBE against r²SCAN+rVV10": {"on_each_member's_sign": {"agree": 2, "disagree": 0}, "on_each_pair's_order": {"agree": 0, "disagree": 0, "too_close_to_tell": 1}, "mean_difference": 0.355, "mean_absolute_difference_as_percent_of_the_mean_size": 38.8, "mean_absolute_difference_in_changes_between_members_as_percent_of_their_mean_size": null}}}, {"quantity": "the saddle's energy from the gas, in eV", "methods_and_checks": ["Plane-wave PAW DFT on slabs in VASP 6.6.1, with no zero-point terms. A learned potential proposed the structures, r²SCAN+rVV10 converged them, and any other method is a single point on those. This sort of step missed our check against measurements. Against 4 measured apparent activation energies, of silanes with silica's OH and of water with Al–CH₃, with zero-point terms added, r²SCAN+rVV10 was off by 0.27 eV on average (31% of their mean size), and too low in 2. On the same structures the error was 0.26 eV (30%) in HSE06-D3(BJ), 0.28 eV (33%) in rev-vdW-DF2, 0.48 eV (56%) in RPBE. Of 5 differences over 0.3 eV between those cases, r²SCAN+rVV10 had the right sign in 3, and was off by 0.45 eV (55%) on average. One reference was measured in supercritical CO₂, and one is our slope through two measured rates. No barrier of a metal precursor, or on a nitride, was checked. As a rough test of energies, one molecule's ligand exchanges in r²SCAN+rVV10 released this share of a whole cycle's measured heat, which includes the film's condensation: 72% for Al₂O₃. These checks, and any counts of repeated searches, are from calculations in our DFT code, another code. On our DFT code's structures for 81 cases, VASP's barriers and energies differed from that code's by a mean 0.016 eV in r²SCAN+rVV10 (1.4% of their mean size), by 0.009 eV or less in HSE06-D3(BJ) and RPBE (under 1%), and by 0.031 eV in rev-vdW-DF2 (3%). In the 38 quickest of 64 cases that were repeated whole, r²SCAN+rVV10's values differed by a median 0.013 eV (1%). But three of those searches ended with another path or site, and had values up to fourfold, or 1.5 eV, apart. RPBE has no dispersion term, so can put a state that dispersion binds, as it does a large adsorbed molecule, far too high. The methods' agreement is therefore also counted without it."], "members": [{"member": "NHtBu", "note": "Its own record lists a doubt. Its largest rise ends at a product far above its lowest. Its saddle is very loose, or another motion's.", "r²SCAN+rVV10": -1.02, "HSE06-D3(BJ)": -1.22, "rev-vdW-DF2": -0.78, "RPBE": 1.27}, {"member": "SiH₃", "r²SCAN+rVV10": 0.03, "HSE06-D3(BJ)": -0.18, "rev-vdW-DF2": 0.14, "RPBE": 1.27}], "agreement": {"margin": 0.03, "all methods but RPBE": {"on_each_member's_sign": {"agree": 1, "disagree": 1}, "on_each_pair's_order": {"agree": 1, "disagree": 0}}, "all methods": {"on_each_member's_sign": {"agree": 0, "disagree": 2}, "on_each_pair's_order": {"agree": 0, "disagree": 0, "too_close_to_tell": 1}}, "HSE06-D3(BJ) against r²SCAN+rVV10": {"on_each_member's_sign": {"agree": 1, "disagree": 0, "too_close_to_tell": 1}, "on_each_pair's_order": {"agree": 1, "disagree": 0}, "mean_difference": -0.205, "mean_absolute_difference_as_percent_of_the_mean_size": 39.0, "mean_absolute_difference_in_changes_between_members_as_percent_of_their_mean_size": 1.0}, "rev-vdW-DF2 against r²SCAN+rVV10": {"on_each_member's_sign": {"agree": 1, "disagree": 0, "too_close_to_tell": 1}, "on_each_pair's_order": {"agree": 1, "disagree": 0}, "mean_difference": 0.175, "mean_absolute_difference_as_percent_of_the_mean_size": 33.3, "mean_absolute_difference_in_changes_between_members_as_percent_of_their_mean_size": 12.4}, "RPBE against r²SCAN+rVV10": {"on_each_member's_sign": {"agree": 0, "disagree": 1, "too_close_to_tell": 1}, "on_each_pair's_order": {"agree": 0, "disagree": 0, "too_close_to_tell": 1}, "mean_difference": 1.77, "mean_absolute_difference_as_percent_of_the_mean_size": 336.2, "mean_absolute_difference_in_changes_between_members_as_percent_of_their_mean_size": 100.0}}}, {"quantity": "the adsorption energy, in eV"}, {"quantity": "the reaction energy, in eV", "methods_and_checks": ["Plane-wave PAW DFT on slabs in VASP 6.6.1, with no zero-point terms. A learned potential proposed the structures, r²SCAN+rVV10 converged them, and any other method is a single point on those. This sort of step missed our check against measurements. Against 4 measured apparent activation energies, of silanes with silica's OH and of water with Al–CH₃, with zero-point terms added, r²SCAN+rVV10 was off by 0.27 eV on average (31% of their mean size), and too low in 2. On the same structures the error was 0.26 eV (30%) in HSE06-D3(BJ), 0.28 eV (33%) in rev-vdW-DF2, 0.48 eV (56%) in RPBE. Of 5 differences over 0.3 eV between those cases, r²SCAN+rVV10 had the right sign in 3, and was off by 0.45 eV (55%) on average. One reference was measured in supercritical CO₂, and one is our slope through two measured rates. No barrier of a metal precursor, or on a nitride, was checked. As a rough test of energies, one molecule's ligand exchanges in r²SCAN+rVV10 released this share of a whole cycle's measured heat, which includes the film's condensation: 72% for Al₂O₃. These checks, and any counts of repeated searches, are from calculations in our DFT code, another code. On our DFT code's structures for 81 cases, VASP's barriers and energies differed from that code's by a mean 0.016 eV in r²SCAN+rVV10 (1.4% of their mean size), by 0.009 eV or less in HSE06-D3(BJ) and RPBE (under 1%), and by 0.031 eV in rev-vdW-DF2 (3%). In the 38 quickest of 64 cases that were repeated whole, r²SCAN+rVV10's values differed by a median 0.013 eV (1%). But three of those searches ended with another path or site, and had values up to fourfold, or 1.5 eV, apart. RPBE has no dispersion term, so can put a state that dispersion binds, as it does a large adsorbed molecule, far too high. The methods' agreement is therefore also counted without it."], "members": [{"member": "NHtBu", "note": "Its own record lists a doubt. Its largest rise ends at a product far above its lowest. ", "r²SCAN+rVV10": -1.76, "HSE06-D3(BJ)": -1.95, "rev-vdW-DF2": -1.44, "RPBE": -0.31}, {"member": "SiH₃", "r²SCAN+rVV10": -1.39, "HSE06-D3(BJ)": -1.4, "rev-vdW-DF2": -1.23, "RPBE": -0.42}], "agreement": {"margin": 0.03, "all methods but RPBE": {"on_each_member's_sign": {"agree": 2, "disagree": 0}, "on_each_pair's_order": {"agree": 1, "disagree": 0}}, "all methods": {"on_each_member's_sign": {"agree": 2, "disagree": 0}, "on_each_pair's_order": {"agree": 0, "disagree": 1}}, "HSE06-D3(BJ) against r²SCAN+rVV10": {"on_each_member's_sign": {"agree": 2, "disagree": 0}, "on_each_pair's_order": {"agree": 1, "disagree": 0}, "mean_difference": -0.1, "mean_absolute_difference_as_percent_of_the_mean_size": 6.3, "mean_absolute_difference_in_changes_between_members_as_percent_of_their_mean_size": 48.6}, "rev-vdW-DF2 against r²SCAN+rVV10": {"on_each_member's_sign": {"agree": 2, "disagree": 0}, "on_each_pair's_order": {"agree": 1, "disagree": 0}, "mean_difference": 0.24, "mean_absolute_difference_as_percent_of_the_mean_size": 15.2, "mean_absolute_difference_in_changes_between_members_as_percent_of_their_mean_size": 43.2}, "RPBE against r²SCAN+rVV10": {"on_each_member's_sign": {"agree": 2, "disagree": 0}, "on_each_pair's_order": {"agree": 0, "disagree": 1}, "mean_difference": 1.21, "mean_absolute_difference_as_percent_of_the_mean_size": 76.8, "mean_absolute_difference_in_changes_between_members_as_percent_of_their_mean_size": 129.7}}}]}